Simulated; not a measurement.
{"material": "amorphous Nb₆₇Ta₁₄Ga₁₀Ti₉ oxide", "family": "optical oxide films and glasses", "design": {"base": "Nb", "second": "Ti", "second_percent": 9, "third": "Ga", "third_percent": 10, "fourth": "Ta", "fourth_percent": 14}, "nominal_atomic_percent": {"Ga": 2.98, "Nb": 19.97, "O": 70.19, "Ta": 4.17, "Ti": 2.68}, "method": "One cell of this glass, which learned potentials quenched from the melt and DFT then relaxed. One cell's values scatter about the glass's. Springs kept the hot anions from pairing. So fast a quench leaves more disorder than a real glass has, and the composition may really crystallise or unmix. VASP then calculated the cells in r²SCAN+rVV10 at one k-point, without spin. A cell counts as relaxed if no force is over 0.15 eV/Å. A learned potential proposes how the ions follow a strain or a field, and directions in which it slides are pinned. That can leave one cell's modulus a fifth too high. The moduli are Voigt's averages, an upper bound. Neighbours are counted within 1.32 times the cation's usual distance to its three nearest anions, and their means are over the cations. The mean bond length averages each kind of bond's median. The formation energy is from the elements' crystals and molecules, whose runs had their own cutoff and k-meshes, with no correction. The electrons' responses are plain r²SCAN's. The spectrum is of independent electrons on a finer mesh, with the empty bands raised by HSE06's shift. Tauc's line is fitted where α is 30,000 to 200,000 per cm, and no gap is given where it ends well below the cells' lowest transitions. The index is at 633 nm, from ε∞ in a finite field, with that spectrum's dispersion.", "check_against_measurements": {"summary": "Against measurements on dense films and bulk glasses of oxides and oxynitrides, this method's mean error, and its root-mean-square error in a change, were: density 1% low and 5% (45 cases); Young's modulus 18% low and 21% (29 cases); index 1% high and 3% (34 cases); dielectric constant κ 3% low and 37% (76 cases); Tauc gap 13% low and 23% (31 cases, and 1 with no value). Over amorphous materials of all sorts, they were 1% high and 2% for 50 bond lengths, and 1% high and 13% for 53 coordination numbers. No formation energy or thermal conductivity was compared.", "properties": {"density": {"bar": "met", "least_change_taken_as_resolved": "12%"}, "Young's modulus": {"bar": "missed, with an error in a change of 21% (23% among films), against a bar of 11% and 64% for predicting no change", "least_change_taken_as_resolved": "26%"}, "refractive index": {"bar": "missed, with an error in a change of 4.1% among films, against a bar of 3.5% and 19% for predicting no change", "least_change_taken_as_resolved": "7%"}, "dielectric constant κ": {"bar": "missed, with an error in a change of 37% (45% among films), against a bar of 15% and 90% for predicting no change", "least_change_taken_as_resolved": "57%"}, "Tauc gap": {"bar": "missed, with an error in a change of 23%, against a bar of 9% and 39% for predicting no change", "least_change_taken_as_resolved": "26%"}, "mean bond length": {"bar": "missed, with an error in a change of 2.7% among films, against a bar of 2% and 22% for predicting no change", "least_change_taken_as_resolved": "4%"}, "mean coordination number": {"bar": "missed, with an error in a change of 13% (15% among films), against a bar of 10% and 69% for predicting no change", "least_change_taken_as_resolved": "17%"}}}, "atoms_in_the_cell": {"Ga": 3, "Nb": 21, "O": 71, "Ta": 4, "Ti": 2}, "density_g_per_cm3": 4.184, "mean_coordination": 5.533, "mean_bond_length_angstrom": 1.939, "formation_energy_ev_per_atom": -2.816, "static_dielectric_constant": 18.872, "refractive_index": 2.018, "tauc_gap_ev": 4.357, "electronic_dielectric_constant": 3.879, "hse06_gap_between_levels_at_gamma_ev": 4.388, "failures": ["It gave no elastic constants. They came out unstable, which this method's noise can cause."], "structure_from_the_learned_potential": {"cubic_cell_side_angstrom": 11.801, "positions_angstrom": {"Ga": [[2.866, 6.364, 9.305], [7.934, 6.323, 7.198], [2.82, 1.351, 0.515]], "Nb": [[4.103, 11.466, 3.296], [1.77, 5.276, 6.197], [1.326, 1.05, 9.355], [11.203, 10.362, 7.515], [6.406, 9.544, 11.462], [8.528, 3.595, 0.658], [11.783, 2.069, 5.128], [2.298, 8.758, 4.146], [11.374, 2.071, 0.54], [5.95, 8.692, 2.878], [2.254, 5.62, 2.53], [8.055, 9.731, 5.722], [7.442, 5.388, 3.921], [8.221, 6.777, 10.582], [11.222, 7.322, 8.364], [6.762, 8.977, 8.444], [0.62, 4.495, 9.849], [10.125, 4.363, 6.726], [2.564, 11.707, 6.119], [4.798, 6.704, 0.4], [9.841, 11.538, 3.027]], "O": [[10.082, 9.734, 2.43], [7.024, 5.992, 5.616], [9.865, 6.472, 6.791], [2.68, 8.087, 8.59], [2.546, 0.62, 10.665], [11.366, 9.071, 9.019], [4.302, 6.756, 10.447], [8.463, 4.448, 7.385], [6.901, 10.395, 7.258], [10.402, 2.503, 6.413], [2.428, 0.787, 7.766], [4.224, 2.482, 0.387], [0.436, 8.43, 4.428], [7.486, 9.169, 1.669], [5.906, 10.955, 2.706], [5.512, 4.977, 0.759], [9.068, 4.483, 4.593], [3.429, 4.066, 2.5], [6.578, 11.372, 0.18], [11.078, 8.568, 6.719], [9.328, 7.486, 0.49], [3.033, 6.146, 0.882], [11.738, 1.194, 10.806], [6.696, 7.339, 11.622], [10.859, 0.597, 1.664], [10.245, 3.382, 1.731], [5.242, 1.532, 2.643], [5.507, 9.735, 9.867], [9.847, 6.903, 9.566], [11.258, 5.417, 4.941], [6.155, 4.24, 3.372], [11.545, 3.973, 11.327], [8.312, 0.631, 2.351], [10.307, 6.836, 3.154], [8.671, 5.018, 2.215], [7.268, 6.647, 8.948], [1.07, 2.844, 8.997], [0.609, 6.667, 6.713], [10.885, 0.512, 4.393], [2.356, 4.826, 10.295], [3.602, 10.306, 6.9], [6.961, 2.638, 1.137], [4.184, 9.427, 3.425], [2.253, 7.577, 2.74], [3.126, 0.09, 1.808], [7.879, 8.962, 10.153], [11.542, 3.197, 3.753], [9.298, 8.427, 4.838], [7.584, 7.191, 3.109], [8.559, 10.972, 4.444], [4.109, 0.439, 5.006], [8.286, 4.979, 11.164], [11.74, 11.777, 8.637], [9.543, 10.717, 6.89], [11.103, 4.72, 8.285], [2.305, 10.679, 4.171], [2.457, 5.496, 4.469], [1.677, 1.378, 5.139], [5.007, 8.855, 0.746], [5.362, 8.014, 7.672], [8.077, 8.245, 7.166], [3.011, 7.907, 5.619], [1.319, 2.243, 1.089], [0.768, 6.516, 9.443], [0.939, 3.645, 6.245], [2.954, 5.456, 7.601], [6.59, 9.07, 4.679], [9.346, 2.314, 11.527], [0.846, 10.786, 6.354], [0.467, 5.247, 2.279], [5.119, 7.102, 2.538]], "Ta": [[10.483, 4.797, 3.114], [9.095, 8.099, 2.175], [10.864, 7.368, 5.18], [5.03, 3.383, 1.792]], "Ti": [[6.643, 0.618, 1.716], [3.674, 8.55, 7.256]]}}, "structure_relaxed_by_dft": {"cubic_cell_side_angstrom": 11.777, "positions_angstrom": {"Ga": [[2.811, 6.454, 9.301], [7.897, 6.326, 7.239], [2.805, 1.338, 0.468]], "Nb": [[4.098, 11.458, 3.25], [1.593, 5.226, 6.168], [1.342, 1.083, 9.27], [11.212, 10.378, 7.452], [6.422, 9.524, 11.472], [8.505, 3.594, 0.666], [11.723, 1.993, 5.189], [2.282, 8.768, 4.154], [11.332, 2.052, 0.46], [5.93, 8.666, 2.933], [2.269, 5.596, 2.572], [8.062, 9.745, 5.716], [7.384, 5.349, 3.975], [8.262, 6.817, 10.63], [11.189, 7.354, 8.289], [6.771, 8.925, 8.454], [0.658, 4.531, 9.738], [10.009, 4.315, 6.69], [2.648, 11.64, 6.094], [4.777, 6.733, 0.424], [9.817, 11.518, 3.024]], "O": [[10.084, 9.72, 2.428], [6.97, 5.924, 5.677], [9.797, 6.427, 6.73], [2.71, 8.163, 8.547], [2.539, 0.603, 10.588], [11.367, 9.135, 8.953], [4.264, 6.803, 10.449], [8.431, 4.446, 7.518], [6.913, 10.359, 7.283], [10.333, 2.457, 6.461], [2.477, 0.757, 7.717], [4.198, 2.502, 0.375], [0.414, 8.418, 4.404], [7.48, 9.122, 1.718], [5.91, 10.91, 2.705], [5.501, 4.986, 0.775], [9.072, 4.502, 4.702], [3.42, 4.055, 2.517], [6.638, 11.343, 0.2], [10.894, 8.582, 6.684], [9.316, 7.448, 0.566], [3.032, 6.145, 0.919], [11.707, 1.156, 10.698], [6.691, 7.335, 11.628], [10.812, 0.634, 1.653], [10.31, 3.486, 1.592], [5.212, 1.505, 2.634], [5.525, 9.68, 9.869], [9.829, 6.887, 9.51], [11.342, 5.372, 4.976], [6.102, 4.195, 3.422], [11.478, 3.903, 11.119], [8.307, 0.734, 2.383], [10.258, 6.744, 3.202], [8.61, 4.865, 2.337], [7.251, 6.715, 8.989], [1.214, 2.877, 8.939], [0.579, 6.8, 6.649], [10.841, 0.394, 4.44], [2.331, 4.914, 10.335], [3.793, 10.289, 6.81], [6.921, 2.646, 1.145], [4.173, 9.42, 3.431], [2.27, 7.566, 2.771], [3.135, 0.053, 1.737], [7.914, 8.965, 10.19], [11.339, 3.065, 3.776], [9.266, 8.438, 4.739], [7.561, 7.123, 3.145], [8.441, 10.936, 4.351], [4.123, 0.486, 4.959], [8.301, 5.002, 11.176], [11.687, 0.16, 8.379], [9.544, 10.731, 6.752], [11.25, 4.784, 8.072], [2.318, 10.697, 4.126], [2.432, 5.485, 4.521], [1.596, 1.224, 5.12], [4.995, 8.846, 0.773], [5.385, 7.957, 7.64], [8.092, 8.239, 7.155], [2.998, 7.882, 5.598], [1.295, 2.235, 1.03], [0.769, 6.598, 9.388], [0.967, 3.487, 6.142], [2.708, 5.433, 7.622], [6.547, 9.008, 4.722], [9.275, 2.272, 11.523], [1.01, 10.545, 6.394], [0.478, 5.195, 2.35], [5.095, 7.071, 2.564]], "Ta": [[10.474, 4.719, 3.147], [9.075, 8.09, 2.267], [10.839, 7.345, 5.166], [5.039, 3.385, 1.77]], "Ti": [[6.65, 0.618, 1.737], [3.724, 8.541, 7.193]]}}, "run_times": ["melt and quench on the learned potential PET-MAD-S 1.6 (with VASP's single points, to correct its pressure), 6 runs (97 to 104 atoms): 7,212 to 10,035 s each on 4 vCPUs (AMD EPYC).", "r²SCAN+rVV10 relaxation in VASP, 6 runs (97 to 104 atoms): 1,826 to 6,166 s each on 16 vCPUs (AMD EPYC).", "r²SCAN response to a field in VASP, 4 runs (97 to 101 atoms): 1,772 to 3,646 s each on 16 vCPUs (AMD EPYC, Intel Xeon).", "r²SCAN response to a field in VASP (again, by damped steps, as the Born charges had missed their sum rule), 3 runs (97 atoms): 3,433 to 6,212 s each on 16 vCPUs (AMD EPYC, Intel Xeon).", "r²SCAN+rVV10 force constants in VASP, 4 runs (97 to 101 atoms): 1,292 to 2,067 s each on 16 vCPUs (AMD EPYC, Intel Xeon).", "r²SCAN+rVV10 elastic constants in VASP, 5 runs (97 to 104 atoms): 2,087 to 3,314 s each on 16 vCPUs (AMD EPYC, Intel Xeon).", "HSE06 levels in VASP, 4 runs (97 to 101 atoms): 262 to 515 s each on 16 vCPUs (AMD EPYC, Intel Xeon).", "r²SCAN optical spectrum in VASP, 4 runs (97 to 101 atoms): 1,072 to 1,886 s each on 16 vCPUs (AMD EPYC).", "r²SCAN+rVV10 elastic constants in VASP, with no result: 2,626 s on 16 vCPUs (AMD EPYC)."]}